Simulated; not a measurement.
{"formula": "TiFe2Zn", "space_group": "P4/mmm", "property": "relaxed structure and formation energy", "method": {"name": "r²SCAN", "program": "dft", "known_error": "On magnetic metals in our tests, it missed measured formation enthalpies by 0.08 eV per atom and volumes by 2% on average. Its competing phases and elements may have used any of our builds. Put on one zero, their energies agreed within 0.13 meV per atom in nine of ten, but about one magnetic run in fifty ended in another state."}, "notes": ["A learned potential took the relaxation's first steps, and DFT finished it. No distortion of lower symmetry was looked for, except any that an order of spins or orbitals brings, so the crystal may be unstable against one.", "The hull is built from a list of measured and predicted phases of these elements, in the same method. Most of those were relaxed by a learned potential and then loosely by DFT, which in a few left the potential's cell as it was.", "In our tests the cohesive energies of 22 transition metals missed by 0.4 eV per atom on average, and a compound carries its elements' errors in proportion.", "The states at the Fermi level are averaged over about 0.1 eV.", "The formation energy is relative to ω-Ti (lower in r²SCAN than its usual form), ferromagnetic bcc Fe and hcp Zn.", "r²SCAN puts the magnetic metals Cr, Fe and Co too low in energy beside many of their compounds, so one that has been made can seem unstable, most of all where that element is among its competing phases. In our tests, the formation energies of CoSb, Co₂P, Zr₂Co, HfCo₂, FeGe, FeSi and Cr₃Si lay about 0.1 to 0.2 eV per atom above measured ones, but those of Pt's alloys with Cr or Fe (CrPt₃, FePt, FePt₃ and Fe₃Pt) lay about as far below.", "r²SCAN can give a metal moments that are too large, or that the real one lacks, and can choose the wrong order."], "values": {"formation_energy_eV_per_atom": -0.056, "energy_above_hull_meV_per_atom": 135, "cohesive_energy_eV_per_atom": 3.93, "band_gap_eV": 0.0, "states_at_fermi_level_per_eV_per_atom": 0.57, "unenhanced_sommerfeld_coefficient_mJ_per_K2_per_mol_of_atoms": 1.33, "density_g_per_cm3": 7.21, "volume_Å3_per_atom": 12.96, "magnetic_order": "ferrimagnetic", "kind_of_order_is_decided_in_this_method": true, "net_moment_μB_per_formula_unit": 2.81, "dimensions_of_bonding": 3, "is_polar": false, "nearest_neighbours_Å": {"Fe–Zn": 2.61, "Ti–Fe": 2.61}, "neighbours": {"Ti": "8 Fe at 2.61 Å and 4 Zn at 2.69 Å [cuboctahedron]", "Fe": "4 Ti at 2.61 Å, 4 Zn at 2.61 Å and 4 Fe at 2.69 Å [cuboctahedron]", "Zn": "8 Fe at 2.61 Å and 4 Ti at 2.69 Å [cuboctahedron]"}, "shortest_distances_of_other_pairs_Å": {"Ti–Ti": 3.58, "Zn–Zn": 3.58}, "lowest_mixture_of_other_formulas": [{"formula": "TiFe2", "space_group": "Fd-3m", "share_of_atoms": 0.375, "formation_energy_eV_per_atom": -0.218, "structure_is_by_analogy": true}, {"formula": "TiZn2", "space_group": "P6_3/mmc", "share_of_atoms": 0.375, "formation_energy_eV_per_atom": -0.29, "structure_is_from": "the Materials Project"}, {"formula": "Fe", "share_of_atoms": 0.25}], "energy_above_that_mixture_meV_per_atom": 135}, "structure": {"cell": {"a": 3.805, "c": 3.579}, "sites": [["Ti", "1a", 0, 0, 0], ["Fe", "2e", 0, 0.5, 0.5], ["Zn", "1c", 0.5, 0.5, 0]], "relaxed_in": "r²SCAN", "before_relaxation": {"source": "a calculated one from the Alexandria database", "space_group": "P4/mmm", "cell": {"a": 3.95, "c": 3.227}, "sites": [["Ti", "1a", 0, 0, 0], ["Fe", "2e", 0, 0.5, 0.5], ["Zn", "1c", 0.5, 0.5, 0]]}}, "notes_on_the_results": {"notes": ["The TiFe₂ in the mixture lies 7 meV per atom below a measured form, which is in space group P6_3/mmc (COD 1539904).", "Another structure of this formula, one built by analogy with a form of TiNi₂Zn, in space group Fm-3m, lies 28 meV per atom above the crystal."]}, "run_times": {"relaxation_and_ground_state": ["The learned potential PET-OMat, first guess at the structure, which DFT may not use (4 atoms): 10 s on 4 vCPUs (AMD EPYC).", "r²SCAN single point, 5 runs (spin-polarised): from 5 s (4 atoms, 160 k-points) to 41 s (8 atoms, 400 k-points, light settings) on 4 vCPUs, summing to 2.0 min.", "r²SCAN relaxation, 2 runs (4 atoms, spin-polarised): 9 s (768 k-points, 8 steps) and 11 s (686 k-points, 4 steps) on 4 vCPUs (AMD EPYC).", "r²SCAN relaxation, 3 runs (spin-polarised): from 18 s (8 atoms, 7×7×7 k-mesh, 7 steps) to 20 s (4 atoms, 4,056 k-points, 6 steps) on 16 vCPUs (Intel Xeon), summing to 57 s.", "r²SCAN single point, 15 runs (light settings): from 10 s (4 atoms, 800 k-points, spin-polarised) to 25 s (4 atoms, 686 k-points, spin-polarised) on 4 vCPUs, summing to 4.2 min.", "r²SCAN single point, 2 runs (8 atoms, spin-polarised): 8 s (432 k-points, light settings) and 9 s (10×10×10 k-mesh) on 16 vCPUs.", "r²SCAN single point with band energies (4 atoms, 4,056 k-points, bands at 356 k-points, spin-polarised): 9 s on 16 vCPUs (AMD EPYC).", "Together these used 49 vCPU-minutes."]}}